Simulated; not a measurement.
{"formula": "La2IrGa", "space_group": "P2_1/m", "property": "Mössbauer parameters", "of": {"nucleus": "193Ir"}, "method": {"name": "r²SCAN", "program": "dft", "known_error": "These runs use's own PAW data, which differ from the ground state's."}, "notes": ["Spin–orbit coupling is left out, which can move the gradients at and beside Ir. In our tests it moved some heavy elements' by next to nothing, and Bi's in Bi₂Se₃ by over half."], "structure": {"cell": {"a": 6.294, "b": 4.014, "c": 8.894, "beta": 110.5}, "sites": [["La", "2e", 0.1879, 0.25, 0.4063], ["La", "2e", 0.7264, 0.25, 0.9518], ["Ir", "2e", 0.1137, 0.25, 0.7913], ["Ga", "2e", 0.6548, 0.25, 0.2867]], "relaxed_in": "r²SCAN", "starting_structure": "a calculated one from the Alexandria database"}, "values": {"sites": {"Ir": {"isomer_shift_mm_per_s": 2.17, "quadrupole_splitting_mm_per_s": -5.38, "Vzz_1e21_V_per_m2": -32.8, "asymmetry": 0.63, "Vzz_axis": "at 48° to its shortest bond (to Ga)"}}}, "ground_state": {"method": "r²SCAN", "program": "dft", "energy_above_hull_meV_per_atom": 38, "magnetic_order": "none"}, "notes_on_the_results": {"notes": ["The parameters are for atoms at rest. Velocities are for the γ ray of 73 keV. The splitting has the sign of eQVzz, for the ground level's tabulated quadrupole moment Q of +751 mb (Stone, IAEA, INDC(NDS)-0833, 2021).", "By Löwdin's projections in the DFT code, Ir's d orbitals hold 8.06 electrons, and dxy + dx²−y² − (dxz + dyz)/2 − dz² is 0.00, with z along the axis of Vzz. These counts move charge from anions to cations, so they compare only between sites with like neighbours, and to about 0.03 electron. A positive imbalance makes Vzz more positive, but uneven p orbitals, which aren't counted, often outweigh it.", "The isomer shift is against Ir metal, from the density at the nucleus by a straight line that is fitted to the measured shifts of 7 sites. So few sites make the known error itself unsure, and five of them are complex ions, which we calculated in salts of our own choice."]}, "run_times": {"this_property": ["r²SCAN single point with electric field gradients (8 atoms, 1,760 k-points): 31 s on 16 vCPUs (Intel Xeon).", "r²SCAN single point with electric field gradients on a coarser k-mesh as a check (8 atoms, 864 k-points): 2.0 min on 4 vCPUs (Intel Xeon).", "r²SCAN single point (8 atoms, 420 k-points): 11 s on 16 vCPUs (AMD EPYC).", "Together these used 19 vCPU-minutes."]}}